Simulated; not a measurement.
{"reaction": "InMe2(OiPr) → InMe2 + OiPr", "what": "Loss of OiPr from isopropoxodimethylindium as a radical, in the gas", "ligands": {"Me": "methyl", "OiPr": "isopropoxo"}, "about": "Each species is calculated as one uncharged molecule in vacuum, in its lowest form found, whatever its form in a real solid, liquid or vapour. Molecules are chosen to fill series, and some have never been made.", "series": ["Loss of OiPr from MMe2(OiPr) as a radical, in the gas", "Loss of X from InMe2X as a radical, in the gas", "Loss of OiPr from In(OiPr)Z2 as a radical, in the gas"], "method": {"program": "The DFT code, in Gaussian basis sets, with all electrons and scalar relativity (X2C).", "structures": "Shapes, conformers and spins were searched with the learned potential OrbMol-v2. The lowest few of each spin were then relaxed in PBE0-D3(BJ), which also gave the harmonic vibrations. That used x2c-TZVPPall on C and H, and the energies' basis on other atoms.", "energies": "Single points on those structures, each with a search for lower electronic states, in x2c-TZVPPall (quadruple zeta from K on) with added diffuse functions, and with no counterpoise correction. Open shells are unrestricted, and so is a singlet where that lowers it. Each species has the spin that is lowest in ωB97M-V, which is the main method. ωB97M(2) is a double hybrid.", "CCSD(T)": "On restricted Hartree–Fock orbitals, in x2c-TZVPPall, plus MP2's change on going to x2c-QZVPPall with added diffuse functions. Hf to Hg instead have cc-pwCVTZ-PP and cc-pwCVQZ-PP, with core potentials. The valence is correlated, with any shells just under it, and the rest is frozen. It isn't extrapolated to a complete basis.", "thermal_terms": "An ideal gas at 1 bar, of rigid rotors with PBE0-D3(BJ)'s unscaled harmonic vibrations. The entropy of modes under about 100 cm⁻¹ is damped by Grimme's formula. Only one conformer counts, so entropies and free energies of floppy molecules are rough. All the methods share these terms, and the spin–orbit shift.", "charges_and_bond_orders": "Intrinsic charges and spin populations come from the DFT code's own form of intrinsic atomic orbitals, and bond orders are Wiberg–Mayer indices in similar orbitals.", "spin_orbit_coupling": "Its shift is that of self-consistent two-component PBE0, in a triple-zeta basis with spin–orbit core potentials on heavy atoms. A light degenerate radical has its first-order lowering instead, and a free F, Cl or Br atom has its hydride's shift plus that lowering (an atom's from the DFT code's built-in PBE atom)."}, "check_against_measurements": "This reaction counts as unchecked, as the check had too few cases like it. On 36 measured main-group bond enthalpies (nearly all to H, halogens or alkyls, and none of them to Ga or In), ωB97M-V is off by a mean of 10 kJ/mol (3.1%), and passes the marks that were set beforehand.", "check_of_the_search": "Of 139 random reactions that were searched again, with 2.5 times the effort and other random starts, 0 of 263 species and 2 of 32 saddles came out over 4 kJ/mol lower. The largest fall in a barrier was 41 kJ/mol (13%). The reaction enthalpies moved by a mean of 0.1 kJ/mol (0.04%). That leaves out 1 whose repeat hadn't ended.", "products_less_reactants": {"enthalpy_at_298_K_kJ_per_mol": {"ωB97M-V": 338.1, "PBE0-D3(BJ)": 319.8, "r²SCAN-D4": 317.2, "ωB97M(2)": 346.4, "CCSD(T)": 348.3}, "agreement": "The 5 values agree on its sign. They span 31 kJ/mol, or 9% of ωB97M-V's.", "its_parts_kJ_per_mol": {"ωB97M-V electronic energy": 350.1, "spin–orbit shift": -0.3, "PBE0-D3(BJ) zero-point energy": -12.3, "heating to 298 K": 0.6}, "PBE0-D3(BJ)_entropy_at_298_K_J_per_mol_K": 176, "ωB97M-V_Gibbs_energy_at_1_bar_kJ_per_mol": {"298 K": 286, "500 K": 247, "700 K": 209}, "D3(BJ)_dispersion's_part_of_PBE0's_value_kJ_per_mol": 9.5}, "the_broken_bond_in_PBE0-D3(BJ)": {"ligand": "OiPr", "distances_Å": {"In–O": 2.009}, "bond_order": 0.75, "relaxed_force_constant_N_per_m": 260, "ligand's_intrinsic_charge_e": -0.51, "ligand's_Bader_charge_e": -0.68, "electronic_energy_to_part_the_unrelaxed_fragments_kJ_per_mol": 349, "their_relaxation_afterwards_kJ_per_mol": {"the rest": -13, "the ligand": -5}}, "ceilings_on_the_rate": {"method": "A rough ceiling, as no path was searched: the equilibrium constant, times the rate at which the two products would rejoin if every collision of hard spheres 5 Å across did so, and at most kT/h. A barrier to rejoining, a change of spin or the need to line up makes the real rate lower, perhaps by powers of ten. It's the forward rate alone, in the high-pressure limit, so a small molecule at a reactor's pressure can be far slower, and a surface far faster. The rates aren't checked against measurements, and an error of 10 kJ/mol changes one 8-fold at 300 °C. The methods share their entropies, whose error can be tenfold too, and isn't in the spread.", "200 °C": {"log10_of_the_rate_per_s": {"ωB97M-V": -18.1, "PBE0-D3(BJ)": -16.1, "r²SCAN-D4": -15.8, "ωB97M(2)": -19.0, "CCSD(T)": -19.2}, "spread_across_methods_in_powers_of_ten": 3.4, "in_ωB97M-V": {"set_by": "the products' parting", "ΔH_kJ_per_mol": 337, "log10_of_the_prefactor_of_exp(−ΔH/RT)_per_s": 19.1}}, "300 °C": {"log10_of_the_rate_per_s": {"ωB97M-V": -11.5, "PBE0-D3(BJ)": -9.9, "r²SCAN-D4": -9.6, "ωB97M(2)": -12.3, "CCSD(T)": -12.5}, "spread_across_methods_in_powers_of_ten": 2.8, "in_ωB97M-V": {"set_by": "the products' parting", "ΔH_kJ_per_mol": 336, "log10_of_the_prefactor_of_exp(−ΔH/RT)_per_s": 19.1}}, "400 °C": {"log10_of_the_rate_per_s": {"ωB97M-V": -6.9, "PBE0-D3(BJ)": -5.5, "r²SCAN-D4": -5.3, "ωB97M(2)": -7.6, "CCSD(T)": -7.7}, "spread_across_methods_in_powers_of_ten": 2.4, "in_ωB97M-V": {"set_by": "the products' parting", "ΔH_kJ_per_mol": 335, "log10_of_the_prefactor_of_exp(−ΔH/RT)_per_s": 19.1}}}, "species": [{"species": "InMe2(OiPr)", "name": "isopropoxodimethylindium", "formula": "C5H13InO", "spin": "singlet", "starts_relaxed": {"by the learned potential": 32, "by DFT, until clearly higher": 2}, "in_PBE0-D3(BJ)": {"bonds_to_the_centre": [{"ligand": "Me", "count": 2, "distances_Å": {"In–C": 2.145}, "bond_order": 0.85, "relaxed_force_constant_N_per_m": 192, "ligand's_intrinsic_charge_e": -0.3}, {"ligand": "OiPr", "count": 1, "distances_Å": {"In–O": 2.009}, "bond_order": 0.75, "relaxed_force_constant_N_per_m": 260, "ligand's_intrinsic_charge_e": -0.51}], "angles_degrees": {"C–In–C": [139], "C–In–O": [108, 113]}, "centre's_charge_e": {"intrinsic": 1.1, "Bader": 1.39}, "dipole_moment_D": 2.29, "highest_filled_level_eV": -6.96, "orbital_gap_eV": 6.15, "zero_point_energy_kJ_per_mol": 441.5, "entropy_at_298_K_J_per_mol_K": 463, "strongest_harmonic_infrared_bands_[cm⁻¹,km/mol]": [[744, 83], [1012, 87], [1167, 103], [1191, 66], [2926, 60]], "atoms_Å": "In 0.000 0.000 0.000; C -1.378 1.549 0.552; H -1.833 1.351 1.521; H -0.859 2.506 0.583; H -2.169 1.611 -0.197; C 0.320 -2.076 0.388; H 1.169 -2.411 -0.205; H -0.562 -2.659 0.123; H 0.532 -2.240 1.445; C 0.541 2.106 -2.914; C 1.507 1.947 -1.750; C 2.935 2.238 -2.174; O 1.452 0.646 -1.230; H 0.782 1.382 -3.695; H -0.488 1.929 -2.589; H 0.590 3.111 -3.341; H 1.228 2.687 -0.980; H 3.240 1.535 -2.952; H 3.612 2.119 -1.327; H 3.036 3.254 -2.562"}}, {"species": "InMe2", "name": "dimethylindium", "formula": "C2H6In", "spin": "doublet", "⟨S²⟩_in_ωB97M-V": 0.754, "starts_relaxed": {"by the learned potential": 16, "by DFT, until clearly higher": 1}, "in_PBE0-D3(BJ)": {"bonds_to_the_centre": [{"ligand": "Me", "count": 2, "distances_Å": {"In–C": 2.196}, "bond_order": 0.87, "relaxed_force_constant_N_per_m": 154, "ligand's_intrinsic_charge_e": -0.31}], "angles_degrees": {"C–In–C": [118]}, "centre's_charge_e": {"intrinsic": 0.63, "Bader": 0.77}, "centre's_intrinsic_spin_population": 0.71, "dipole_moment_D": 0.25, "highest_filled_level_eV": -4.88, "orbital_gap_eV": 2.68, "zero_point_energy_kJ_per_mol": 181.3, "entropy_at_298_K_J_per_mol_K": 340, "strongest_harmonic_infrared_bands_[cm⁻¹,km/mol]": [[467, 48], [718, 47], [3043, 39], [3134, 24], [3164, 14]], "atoms_Å": "In 0.000 0.000 0.000; C 1.225 0.946 -1.559; H 1.843 1.720 -1.097; H 1.878 0.186 -1.992; H 0.613 1.384 -2.345; C 0.968 -0.555 1.892; H 0.259 -0.539 2.718; H 1.372 -1.564 1.794; H 1.788 0.138 2.093"}}, {"species": "OiPr", "name": "isopropoxyl radical", "formula": "C3H7O", "smiles": "CC(C)[O]", "spin": "doublet", "⟨S²⟩_in_ωB97M-V": 0.754}], "run_times": ["search over shapes, conformers and spins, with the learned potential OrbMol-v2, 3 runs (9 to 20 atoms): 14 to 149 s each on 4 vCPUs (AMD EPYC).", "PBE0-D3(BJ) relaxations and vibrations, in the DFT code (20 atoms): 286 s on 8 vCPUs (AMD EPYC).", "single points in four functionals, with PBE0's charges and bond orders, in the DFT code (20 atoms): 138 s on 8 vCPUs (AMD EPYC).", "PBE0-D3(BJ) relaxations and vibrations, in the DFT code, 2 runs (9 to 11 atoms): 35 to 76 s each on 4 vCPUs (AMD EPYC).", "single points in four functionals, with PBE0's charges and bond orders, in the DFT code, 2 runs (9 to 11 atoms): 49 to 70 s each on 4 vCPUs (AMD EPYC).", "PBE0 single points without and with spin–orbit coupling, in the DFT code (20 atoms): 12 s on 8 vCPUs (AMD EPYC).", "CCSD(T) in a triple-zeta basis, and MP2 in a quadruple-zeta one, in the DFT code (20 atoms): 417 s on 16 vCPUs (AMD EPYC).", "PBE0 single points without and with spin–orbit coupling, in the DFT code, 2 runs (9 to 11 atoms): 22 to 33 s each on 4 vCPUs (AMD EPYC).", "CCSD(T) in a triple-zeta basis, and MP2 in a quadruple-zeta one, in the DFT code, 2 runs (9 to 11 atoms): 49 to 95 s each on 8 vCPUs (AMD EPYC).", "PBE0-D3(BJ) single points of the two unrelaxed fragments, in the DFT code (9 atoms): 17 s on 4 vCPUs (AMD EPYC)."]}